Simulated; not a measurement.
{"formula": "Nb4CuC2S", "space_group": "P-6m2", "property": "plasma frequency and Fermi velocity", "method": {"name": "r²SCAN", "program": "The DFT code and BoltzTraP2 26.3.1", "known_error": "In our tests on 28 metals, its plasma frequencies missed the measured ones by 13% in the median and were mostly too high, most of all in the magnets Fe and FeSn, at 1.7 and 2.6 times the measured."}, "notes": ["BoltzTraP2 interpolated the bands from 176 irreducible k-points. The sums over the Fermi surface are at 300 K, without spin–orbit coupling. The plasma frequency is Drude's, unscreened. All electrons are taken to have one mean free path λ, which isn't calculated. Correlations that make electrons heavier are left out."], "structure": {"cell": {"a": 3.237, "c": 12.152}, "sites": [["Nb", "2g", 0, 0, 0.3549], ["Nb", "2h", "1/3", "2/3", 0.1646], ["Cu", "1a", 0, 0, 0], ["C", "2i", "2/3", "1/3", 0.2545], ["S", "1d", "1/3", "2/3", 0.5]], "relaxed_in": "r²SCAN", "starting_structure": "a calculated one from the Open Quantum Materials Database"}, "values": {"plasma_frequency_eV": 3.25, "rms_fermi_velocity_1e5_m_per_s": 4.73, "resistivity_times_mean_free_path_1e-16_ohm_m2": 22.8, "lowest_plasma_frequency_eV": 3.0, "highest_plasma_frequency_eV": 3.36, "resistivity_times_mean_free_path_along_best_axis_1e-16_ohm_m2": 21.0, "resistivity_times_mean_free_path_along_worst_axis_1e-16_ohm_m2": 27.4}, "ground_state": {"method": "r²SCAN", "program": "dft", "energy_above_hull_meV_per_atom": 94, "magnetic_order": "none"}, "notes_on_the_results": {"notes": ["The plasma frequency is 3.36 eV in the ab plane and 3.00 along c, with a root mean square of 3.25. On their own k-mesh, these sums have 0.25 states per eV and atom at the Fermi level.", "The resistivity times λ is 21.0 × 10⁻¹⁶ Ω m² in the ab plane and 27.4 along c, with a harmonic mean of 22.8."]}, "run_times": {"this_property": ["r²SCAN single point with band energies, 2 runs (8 atoms, 576 k-points): 25 s (bands at 72 k-points) and 30 s (bands at 176 k-points) on 4 vCPUs (Intel Xeon).", "r²SCAN single point with band energies (8 atoms, 576 k-points, bands at 320 k-points): 9 s on 16 vCPUs (AMD EPYC).", "BoltzTraP2, band interpolation and Boltzmann transport, 2 runs (8 atoms, 5 bands): 4 s (72 irreducible k-points) and 4 s (176 irreducible k-points) on 4 vCPUs (AMD EPYC).", "Together these used 6.6 vCPU-minutes."]}}